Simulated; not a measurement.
{"formula": "EuAl3(BO3)4", "space_group": "C2", "property": "surface energy and band edges", "of": {"face": "(0 0 1)", "terminations": ["O, with O at 0.19 Å and Al at 0.53 Å beneath it as cut", "O, with O at 0.69 Å and B at 0.87 Å beneath it as cut"]}, "method": {"name": "r²SCAN on a slab, with HSE06 for the band edges that are marked so", "program": "dft", "known_error": "Magnets with a gap are untested, and on ten faces of other crystals ionisation energies were on average 0.8 eV too low in r²SCAN and 0.4 eV off in HSE06, and up to 1.7 and 1.1 too low."}, "notes": ["The slab was started in the crystal's magnetic order, and no other was tried at the face.", "Its f electrons can settle in other orbitals than the crystal's, which isn't checked directly. In our tests that moved a metal's surface energy by about 0.1 J/m², and made an oxide's far too high.", "The band edges given are the crystal's own.", "The surface stress is rough: in our test on one face of a metal, it went from 0.8 to 1.9 N/m with the mesh and the thickness.", "The moments are sizes, for each element's outermost atoms, however deep those lie. Each is within a sphere whose radius is about 0.4 of its atom's shortest bond, so a change in that bond at the face changes the value by that alone.", "The cut breaks 8.9 Al–O (1.86 to 1.97 Å) and 3.0 Eu–O (2.33 Å) bonds per nm², for the two new faces together.", "The slab's two sides differ, so its energy and stress are their means, and any pair of numbers is in the order of the terminations.", "The slab's atoms weren't shaken in DFT, so any distortion that orders the orbitals at the face may have been missed. In our tests with a U on six faces whose ions have a choice of orbitals, shaking lowered two surface energies, by 12 and 23%.", "The slab is bare and stoichiometric. A learned potential (PET-OMat) chose its cut and starting positions, from which r²SCAN relaxed it, with its middle held. A reconstruction may have been missed.", "The remaining notes are on the crystal's structure and ground state.", "r²SCAN puts Eu's filled 4f levels too high, which narrows the gap of a compound of divalent Eu or closes it, and its volume can be 5% too small. It also binds trivalent Eu too weakly, by about 0.6 eV for each Eu atom beyond its usual error, in our test against measurement.", "Beside the open 4f shell of trivalent Ce, Eu or Yb, the gap in r²SCAN usually opens at the 4f levels, and was 4 to 8 times too narrow in our tests on five oxides.", "r²SCAN can choose the wrong magnetic order, or give one to a crystal that really has none."], "caution": "Some of these results are doubtful; see the notes after them.", "structure": {"cell": {"a": 7.308, "b": 9.226, "c": 5.925, "beta": 114.28}, "sites": [["Eu", "2a", 0, 0, 0], ["Al", "2a", 0, 0.5759, 0], ["Al", "4c", 0.2191, 0.2378, 0.5493], ["B", "2b", 0, 0.519, 0.5], ["B", "2b", 0, 0.9587, 0.5], ["B", "4c", 0.2175, 0.2945, 0.0569], ["O", "2b", 0, 0.1084, 0.5], ["O", "2b", 0, 0.3689, 0.5], ["O", "4c", 0.074, 0.5931, 0.3518], ["O", "4c", 0.1031, 0.8898, 0.3863], ["O", "4c", 0.1703, 0.2135, 0.2174], ["O", "4c", 0.1985, 0.442, 0.0362], ["O", "4c", 0.2, 0.728, 0.0897]], "relaxed_in": "r²SCAN", "starting_structure": "a calculated one from the Materials Project", "slab": {"atoms": 60, "thickness_A": 16.2, "surface_cell": {"a": 5.88, "b": 5.88, "gamma": 103.2}}}, "values": {"mean_surface_energy_J_per_m2": 0.9, "ionisation_energy_eV": [7.27, 7.12], "electron_affinity_eV": [6.89, 6.74], "ionisation_energy_hse06_eV": [9.19, 8.06], "electron_affinity_hse06_eV": [6.26, 5.13], "work_function_eV": [6.76, 6.61], "mean_tensile_surface_stress_averaged_over_directions_N_per_m": 2.7, "outer_atoms_move_out_from_slab_middle_A": [{"O": -0.12}, {"O": -0.06}], "moment_within_spheres_of_topmost_atoms_μB": [{"Eu": 6.07}, {"Eu": 6.02}], "their_moment_within_spheres_in_the_crystal_μB": [{"Eu": 5.97}, {"Eu": 5.97}]}, "ground_state": {"method": "r²SCAN", "program": "dft", "energy_above_hull_meV_per_atom": 0, "magnetic_order": "ferromagnetic", "kind_of_order_is_decided_in_this_method": false}, "notes_on_the_results": {"notes": ["The slab has next to no gap. That may be because its faces have states of their own or charge passes between them, but also because its d or f electrons have filled other orbitals than in the crystal, so all its values are doubtful.", "In the slab's middle the Fermi level lies 0.1 eV above the crystal's gap. In a thick crystal, charge would pass between the face and the inside and bend the bands, so the ionisation energy and the affinity may be too high by about as much.", "HSE06 was run on a mesh that is coarse for a slab with no gap, so its band edges are less sure.", "HSE06 changes the step in potential across the face by 0.9 eV, far more than usual, so its band edges are less sure.", "The remaining notes are on the crystal's structure and ground state.", "The crystal's relaxation began in space group R32 with 20 atoms in the primitive cell, and didn't keep that symmetry.", "Its Eu has a moment of about 6 μB, which marks it as trivalent, or nearly so. The real trivalent ion has no moment in its ground state, since its orbital moment, which is left out here, cancels its spin. r²SCAN also puts its one empty majority-spin 4f level at or just above the Fermi level, which closes any real gap or makes it far too narrow.", "The magnetic order is undecided, since the lowest states are too close to rank with confidence."]}, "run_times": {"this_property": ["The learned potential PET-OMat, first guess at the structure, which DFT may not use (20 atoms): 13 s on 4 vCPUs (AMD EPYC).", "The learned potential PET-OMat, screening and relaxations of candidate slabs, 4 runs: from 3.6 min (at most 96 atoms, 1 face) to 10 min (at most 200 atoms, 3 faces) on 16 vCPUs (AMD EPYC), summing to 26 min.", "r²SCAN single point, 23 runs (spin-polarised): from 21 s (20 atoms, 175 k-points) to 5.7 min (60 atoms, 100 k-points, cell with vacuum) on 16 vCPUs (AMD EPYC), summing to 59 min.", "r²SCAN relaxation in a fixed cell, 11 runs (spin-polarised, cell with vacuum): from 75 s (40 atoms, 16 k-points, 5 steps) to 4.1 min (60 atoms, 49 k-points, 6 steps) on 16 vCPUs (AMD EPYC), summing to 25 min.", "r²SCAN single point with band energies, 5 runs (spin-polarised): from 12 s (20 atoms, 96 k-points, bands at 1 k-point) to 6.2 min (60 atoms, 100 k-points, bands at 38 k-points, cell with vacuum) on 16 vCPUs (AMD EPYC), summing to 24 min.", "r²SCAN single point with band energies (20 atoms, 36 k-points, bands at 1 k-point, spin-polarised): 19 s on 4 vCPUs (AMD EPYC).", "HSE06 single point with band energies (20 atoms, 36 k-points, bands at 5 k-points, spin-polarised): 51 s on 16 vCPUs (AMD EPYC).", "HSE06 single point, 4 runs (spin-polarised, cell with vacuum): from 3.9 min (40 atoms, 16 k-points) to 4.7 min (80 atoms, 6 k-points) on 16 vCPUs (AMD EPYC), summing to 17 min.", "Together these used 41 vCPU-hours.", "These runs were for 4 cuts of its faces together."]}}